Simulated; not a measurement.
{"formula": "Cu2HfTe2Se", "space_group": "C2/m", "property": "point defect", "of": {"defect": "N on Te's site", "site": ["Te", "4i", 0.419, 0, 0.6294]}, "method": {"name": "HSE06 supercell at one k-point, with the atoms held where r²SCAN left them after a search in PBEsol, and corrected for its size", "program": "VASP 6.6.1, with our DFT code for the band gap and the permittivities, and pydefect 0.10.1 for the correction"}, "notes": ["Charges from +1 to −1 were calculated, in a supercell of 48 atoms whose images lie 10.8 Å apart. There, at one mean-value k-point, away from Γ, VASP relaxed nine defect structures with PBEsol, and then, with r²SCAN, the best at each charge that the defect held. A relaxation stops, often at its first step in the second functional, once it is predicted to gain under 4 meV more in the first or 8 meV in the second, and that gain is counted. One that runs out of steps may have up to 50 meV left. The size correction (after Kumagai and Oba) uses a static permittivity of 11 to 20 by axis. Of two sites it is on the one that is lowest at a charge of −1, by 0.76 eV in PBEsol. Its other charges were started only there, and on another site its levels may differ.", "Only the nearest neighbours are listed, so longer bonds may be left out.", "A shallow level's depth isn't the hybrid's own, since the model takes its mass and permittivity from the study in r²SCAN.", "The remaining notes are on the crystal's structure and ground state.", "r²SCAN puts Cu's and Ag's filled d levels too high, so such a compound's gap is typically 0.6 to 1.1 eV too narrow, and can close."], "caution": "Some of these results are doubtful; see the notes after them.", "structure": {"cell": {"a": 19.885, "b": 4.021, "c": 7.238, "beta": 98.39}, "sites": [["Cu", "4i", 0.0451, 0, 0.1569], ["Cu", "4i", 0.287, 0, 0.5761], ["Hf", "4i", 0.3579, 0, 0.9488], ["Te", "4i", 0.2498, 0, 0.2166], ["Te", "4i", 0.419, 0, 0.6294], ["Se", "4i", 0.083, 0, 0.854]], "relaxed_in": "r²SCAN", "starting_structure": "a calculated one from the Open Quantum Materials Database"}, "values": {"host_band_gap_eV": 0.89, "stable_charges": [0, -1], "transition_levels": [{"charges": "0/-1", "above_valence_band_eV": 0.02, "below_conduction_band_eV": 0.86, "kind": "shallow acceptor"}]}, "ground_state": {"method": "r²SCAN", "program": "our DFT code", "energy_above_hull_meV_per_atom": 14, "magnetic_order": "none"}, "notes_on_the_results": {"notes": ["VASP then ran HSE06 on two of the defect's structures and on the perfect cell, with the atoms held. Those are the states that were stable in r²SCAN or might become so, and the hybrid hasn't tested any other charge. The valence-band top is the perfect cell's highest level, moved by r²SCAN's step from its k-point to the true top, and the gap of 0.9 eV is HSE06's by our DFT code. These values leave out spin–orbit coupling, which narrows the ground state's gap by 0.09 eV.", "As the Fermi level rises through the gap, the defect's charge goes from 0 to −1. (0/−1) is shallow: no deeper state of its hole was found, and a hydrogen-like model with a calculated band mass of 0.35 free-electron masses binds it by roughly 0.024 eV. No positive state was found to be stable in the gap.", "Counting from the valence-band top, the study from r²SCAN's energies, in the same gap, has (0/−1) shallow, about 0.024 eV from the valence-band top by a hydrogen-like model.", "At a charge of −1, it has 1 Hf at 1.92 Å and 3 Cu at 1.95 to 2.02 Å, where Te had 3 Cu at 2.58 Å and 1 Hf at 2.76 Å, and lies 0.8 Å off the site.", "In HSE06 some of the charge is in a band at a charge of 0, so that state is left out.", "These further numbers aren't settled. A state at a charge of 0 isn't counted, since some of the charge is in a band. If it is counted, then by HSE06's own states, at 0 and −1, (0/−1) lies 0.09 eV inside the valence band. The energy of so spread a hole depends on the cell. At its one k-point, the perfect crystal's highest filled level lies 0.33 eV below the valence-band top, and the hole gains up to 0.11 eV by exchange with itself."], "on_the_method": {"known_error": "Only two deep acceptors' levels were checked, which were 0.06 and 0.13 eV deeper than measured."}}, "run_times": {"this_property": ["Our DFT code, r²SCAN single point (12 atoms, 36 k-points): 14 s on 4 vCPUs (AMD EPYC).", "Our DFT code, HSE06 single point with band energies (12 atoms, 64 k-points, bands at 4 k-points): 6.8 min on 16 vCPUs (AMD EPYC).", "Our DFT code, HSE06 single point (12 atoms, 64 k-points): 3.2 min on 16 vCPUs (AMD EPYC).", "Our DFT code, r²SCAN single point with band energies (12 atoms, 80 k-points, bands at 4 k-points): 19 s on 4 vCPUs (AMD EPYC).", "Our DFT code, r²SCAN DFPT Γ-point phonons, permittivity and Born charges with their ground state (12 atoms, 135 k-points, 375-point k-mesh for the density and further k-points of its own for the field's response): 5.8 min on 16 vCPUs (AMD EPYC).", "pydefect, finite-size charge corrections, 9 runs: 2 to 3 s each on 4 vCPUs, summing to 22 s.", "Its runs, timed or not, include those on the perfect crystal, and the semilocal search for the defect's structures."]}}